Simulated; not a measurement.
{"formula": "Ni2AuZn3", "space_group": "P4/mmm", "property": "plasma frequency and Fermi velocity", "method": {"name": "r²SCAN", "program": "The DFT code and BoltzTraP2 26.3.1", "known_error": "In our tests on 28 metals, its plasma frequencies missed the measured ones by 13% in the median and were mostly too high, most of all in the magnets Fe and FeSn, at 1.7 and 2.6 times the measured."}, "notes": ["BoltzTraP2 interpolated the bands from 255 irreducible k-points. The sums over the Fermi surface are at 300 K, without spin–orbit coupling. The plasma frequency is Drude's, unscreened. All electrons are taken to have one mean free path λ, which isn't calculated. Correlations that make electrons heavier are left out."], "structure": {"cell": {"a": 2.75, "c": 10.292}, "sites": [["Ni", "2g", 0, 0, 0.3499], ["Au", "1a", 0, 0, 0], ["Zn", "1d", 0.5, 0.5, 0.5], ["Zn", "2h", 0.5, 0.5, 0.1993]], "relaxed_in": "r²SCAN", "starting_structure": "a calculated one from the Alexandria database"}, "values": {"plasma_frequency_eV": 6.35, "rms_fermi_velocity_1e5_m_per_s": 7.64, "resistivity_times_mean_free_path_1e-16_ohm_m2": 10.2, "lowest_plasma_frequency_eV": 6.01, "highest_plasma_frequency_eV": 6.97, "resistivity_times_mean_free_path_along_best_axis_1e-16_ohm_m2": 9.65, "resistivity_times_mean_free_path_along_worst_axis_1e-16_ohm_m2": 10.6}, "ground_state": {"method": "r²SCAN", "program": "dft", "energy_above_hull_meV_per_atom": 21, "magnetic_order": "none"}, "notes_on_the_results": {"notes": ["The plasma frequency is 6.01 eV in the ab plane and 6.97 along c, with a root mean square of 6.35. On their own k-mesh, these sums have 0.34 states per eV and atom at the Fermi level.", "The resistivity times λ is 10.6 × 10⁻¹⁶ Ω m² in the ab plane and 9.65 along c, with a harmonic mean of 10.2."]}, "run_times": {"this_property": ["r²SCAN single point with band energies, 3 runs (6 atoms, 588 k-points): from 12 s (bands at 98 k-points) to 22 s (bands at 320 k-points) on 4 vCPUs (AMD EPYC), summing to 54 s.", "BoltzTraP2, band interpolation and Boltzmann transport, 2 runs (6 atoms, 8 bands): 16 s (255 irreducible k-points) and 21 s (98 irreducible k-points) on 4 vCPUs (AMD EPYC).", "Together these used 6.1 vCPU-minutes."]}}